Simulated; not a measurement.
{"title": "an adsorbed RuO₃ taking O from the terrace, and leaving as RuO₄, on Ru(10-10) with 4 O on the cell's terrace", "sort": "a metal adatom's uptake of a ligand, and its desorption", "process": "chemical etching, by neutral molecules or atoms in a vacuum, with no ions, light or solvent", "equation": "*RuO₃ + *O → RuO₄(g)", "notation": "A star marks an atom or group that is bound to the metal, and (g) one molecule in the gas. The adatom is written with every ligand that touches it, whether or not that also touches the terrace.", "surface": "Ru(10-10), with one Ru adatom as *RuO₃, and 4 further O on the terrace in each cell (4.4 per nm²). A learned potential relaxed 240 arrangements, and DFT 3 of the lowest that have just those ligands on the adatom, a further O near it and a whole terrace. The lowest that kept those ligands and the terrace in DFT is used, and another form may be lower.", "series": [{"series": "A metal's adatom takes a ligand from the terrace and desorbs (the element that it takes: O; the atoms of that element that it already has: 3; its other ligands, which are O atoms: 0; the atoms of that element on the cell's terrace: 4)", "what_changes": "the metal and its face", "here": "Ru on Ru(10-10)"}, {"series": "A metal's adatom takes a ligand from the terrace and desorbs (the metal and its face: Ru on Ru(10-10); the atoms of that element that it already has: 3; its other ligands, which are O atoms: 0; the atoms of that element on the cell's terrace: 4)", "what_changes": "the element that it takes", "here": "O"}, {"series": "A metal's adatom takes a ligand from the terrace and desorbs (the metal and its face: Ru on Ru(10-10); the element that it takes: O; its other ligands, which are O atoms: 0; the atoms of that element on the cell's terrace: 4)", "what_changes": "the atoms of that element that it already has", "here": 3}, {"series": "A metal's adatom takes a ligand from the terrace and desorbs (the metal and its face: Ru on Ru(10-10); the element that it takes: O; the atoms of that element that it already has: 3; its other ligands, which are O atoms: 0)", "what_changes": "the atoms of that element on the cell's terrace", "here": 4}], "method": {"slab": "The slab was cut from the bulk crystal, with 8 atomic layers. The lowest 4 are held at the bulk's places. For this record DFT relaxed all but the 32 held atoms of the slab's 72 (Ru₆₅O₇), in a periodic cell of 10.79 by 10.07 Å at 122° (0.92 nm²) that is 22.5 Å high.", "dft": "Plane-wave PAW DFT, with a cutoff of 540 eV (around which the plane waves fade out), a 3×3 mesh of k-points centred on Γ, Gaussian smearing of 0.2 eV and a dipole correction. Each gas is one molecule in a box, at the same cutoff. Structures were converged on r²SCAN+rVV10's own forces, to 0.03 eV/Å unless a doubt says otherwise, by our optimiser, in which a learned potential only chooses the next point. Each energy is then a single point with a search for lower electronic states, magnetic ones included. The values in rev-vdW-DF2 and RPBE are such single points on r²SCAN+rVV10's structures, and not those methods' own minima or saddles. RPBE has no dispersion term, so can put a state that dispersion binds, as it does a large adsorbed molecule, far too high.", "search": "Paths were searched with the potential PET-MAD (PET-MAD-S 1.6, learned from r²SCAN without spin), with D3(BJ) added. From 4 choices of reacting atoms it relaxed 380 poses with the bonds half made, tried to climb from 10 of them to saddles, and drove the bonds from 40 other starts, and found 25 paths, repeats included. The choices were of these sorts: with O pulled along the terrace; with O pulled off the terrace. One of the lowest paths was then tried in DFT. Each saddle has a negative curvature in DFT, and was followed down on both sides. A lower path, or another reaction altogether, may exist. Beside those counts, a second search from 44 new starts, with another learned potential, offered DFT two further paths. A further search with the first potential set a terrace's O down all around the group, and pulled it in from 6 places where it came to rest. The path that is given came from this last search, and the count of DFT's tries is of its paths alone. The path leaves out a move of over 1 Å on the terrace. So a learned potential tried 263 hops, turns and uptakes, in search of a whole route, with any minima that the terrace's symmetry or an exchange of like atoms relates taken as one. DFT sized 1 route, by a few steps of relaxation at new minima, and across the proposed modes of new saddles.", "zero_point_terms": "They are harmonic, from the vibrations of 10 atoms at and around the reacting bonds, with all the others held.", "warnings": "The optimiser's points go through the program's interface for dynamics, which can warn of a trajectory's energy whenever the search jumps to an unrelated structure. A real change of electronic state at a given structure shows against its single point, and is then listed as a doubt."}, "known_errors": ["This sort of step hasn't been checked against measurements. In a related check of 14 measured bonds of H, O, Cl and I atoms to metals, r²SCAN+rVV10 overbound by a mean 12% (28% in the four with a halogen), where RPBE erred by 5%.", "In 25 such steps whose site and path were searched again, from other seeds and harder, the barrier moved by a mean 0.09 eV (16%). It fell by 0.1 to 0.2 eV in four, and rose by 0.1 to 0.5 eV in six. ", "Energies are electronic ones, extrapolated to no smearing, with no zero-point, thermal or entropy terms and no spin–orbit coupling. They hold for this slab and coverage, and the slab's size wasn't varied for this case.", "The adatom stands for one that a step edge, an ion or earlier etching has supplied, and the cost of making it isn't included. Real metals often etch through a thicker reacted layer, or as dimers and trimers, which weren't calculated."], "doubts": ["Some of these results are doubtful; see the notes after them."], "reacting_bonds": {"mechanism_searched": "The adatom binds one more O, which may also stay bound to the terrace. The path ends at the adsorbed RuO₄, if that has a minimum, and the desorption is then given only as an energy.", "bonds_to_form": ["Ru65–O71"]}, "outcome": "One saddle was found on the path. The step's largest rise is from the surface before the step to the products apart. The barrier's saddle is that of the approach across the terrace, with the new bond's atoms still 3.0 Å apart. The barrier counts from before a move of 5.0 Å to the path's start, whose own saddle wasn't located. At the path's end the new ligand is on 2 terrace atoms. ", "values": [{"quantity": "barrier", "definition": "The energy of the saddle less that of the surface before the step. The path itself starts 0.15 eV above the latter, and no saddle between those two was converged.", "eV": {"r²SCAN+rVV10": 0.61, "rev-vdW-DF2": 0.55, "RPBE": 0.44}, "agreement": "The slab's 2 methods with dispersion span 0.06 eV, or 10% of r²SCAN+rVV10's value.", "zero_point_term_to_add_eV": {"r²SCAN+rVV10": -0.03}}, {"quantity": "reverse barrier", "definition": "The energy of the saddle less that of the path's end.", "eV": {"r²SCAN+rVV10": 0.5, "rev-vdW-DF2": 0.47, "RPBE": 0.44}, "agreement": "The slab's 2 methods with dispersion span 0.03 eV, or 6% of r²SCAN+rVV10's value.", "zero_point_term_to_add_eV": {"r²SCAN+rVV10": -0.02}}, {"quantity": "largest rise", "definition": "Each method's own largest rise from one state to a later one, between the reactants and the products, among the states that it calculated. In r²SCAN+rVV10 it's from the surface before the step to the products apart.", "eV": {"r²SCAN+rVV10": 7.25, "rev-vdW-DF2": 6.52, "RPBE": 4.51}, "agreement": "The slab's 2 methods with dispersion span 0.73 eV, or 10% of r²SCAN+rVV10's value.", "zero_point_term_to_add_eV": {"r²SCAN+rVV10": 0.01}}, {"quantity": "reaction energy", "definition": "The energy of the products apart less that of the surface before the step. It's negative where the step releases energy. The surface after is the lowest of 4 relaxed forms.", "eV": {"r²SCAN+rVV10": 7.25, "rev-vdW-DF2": 6.52, "RPBE": 4.51}, "agreement": "The slab's 2 methods with dispersion agree on the sign, and span 0.73 eV, or 10% of r²SCAN+rVV10's value. RPBE, without dispersion, has the same sign as r²SCAN+rVV10.", "zero_point_term_to_add_eV": {"r²SCAN+rVV10": 0.01}}, {"quantity": "reaction energy before anything leaves", "definition": "The energy of the path's end less that of the surface before the step. The path's end may not be the adsorbed product's lowest form.", "eV": {"r²SCAN+rVV10": 0.11, "rev-vdW-DF2": 0.08, "RPBE": 0.0}, "agreement": "The slab's 2 methods with dispersion agree on the sign, and span 0.03 eV, or 27% of r²SCAN+rVV10's value.", "zero_point_term_to_add_eV": {"r²SCAN+rVV10": 0.0}}, {"quantity": "desorption energy of what leaves", "definition": "The energy of the products apart less that of the path's end. It includes the surface's relaxation afterwards, and no barrier to it was searched for. The path's end may not be the adsorbed product's lowest form.", "eV": {"r²SCAN+rVV10": 7.14, "rev-vdW-DF2": 6.45, "RPBE": 4.5}, "agreement": "The slab's 2 methods with dispersion agree on the sign, and span 0.69 eV, or 10% of r²SCAN+rVV10's value. RPBE, without dispersion, has the same sign as r²SCAN+rVV10.", "zero_point_term_to_add_eV": {"r²SCAN+rVV10": 0.02}}, {"quantity": "reaction energy to the lowest adsorbed product found", "definition": "The energy of the lowest adsorbed product of a separate search, to which no path is given, less that of the surface before the step. In it the adatom is on 4 terrace atoms, and has O at 2.04 Å (on 2 terrace atoms), O at 2.06 Å (on 2 terrace atoms), O at 2.07 Å (on 2 terrace atoms) and O at 2.07 Å (on 2 terrace atoms).", "eV": {"r²SCAN+rVV10": 0.02, "rev-vdW-DF2": 0.03, "RPBE": 0.01}, "agreement": "The slab's 2 methods with dispersion agree on the sign, and span 0.01 eV."}, {"quantity": "desorption energy from the lowest adsorbed product found", "definition": "The energy of the products apart less that of this adsorbed product. No barrier to it was searched for.", "eV": {"r²SCAN+rVV10": 7.23, "rev-vdW-DF2": 6.5, "RPBE": 4.49}, "agreement": "The slab's 2 methods with dispersion agree on the sign, and span 0.73 eV, or 10% of r²SCAN+rVV10's value. RPBE, without dispersion, has the same sign as r²SCAN+rVV10."}], "rate_constants": {"about": "log₁₀ of rates in s⁻¹ over one saddle at one site, by harmonic transition-state theory. Each takes its method's energies, and r²SCAN+rVV10's quantum vibrations of the atoms that the zero-point terms cover, with those under 50 cm⁻¹ raised to that. The spread is that of the methods with dispersion. It isn't the whole error, since tunnelling, other paths, anharmonic motion and the other atoms' entropy are left out. None is given where a barrier is too low for the theory, or from a molecule that the method binds by under 3kT. They haven't been checked against measurements, and aren't rates of growth or etching.", "tables": [{"of": "From the surface before the step over the saddle. The products lie above this saddle, so the whole step can be far slower.", "rates": [{"celsius": 25, "log10_per_second": {"r²SCAN+rVV10": 2.8, "rev-vdW-DF2": 3.9, "RPBE": 5.7}, "spread_in_decades": 1.1}, {"celsius": 250, "log10_per_second": {"r²SCAN+rVV10": 7.2, "rev-vdW-DF2": 7.9, "RPBE": 8.9}, "spread_in_decades": 0.7}, {"celsius": 600, "log10_per_second": {"r²SCAN+rVV10": 9.6, "rev-vdW-DF2": 10.0, "RPBE": 10.6}, "spread_in_decades": 0.4}]}, {"of": "Backwards from the path's end over the saddle.", "rates": [{"celsius": 25, "log10_per_second": {"r²SCAN+rVV10": 4.7, "rev-vdW-DF2": 5.2, "RPBE": 5.7}, "spread_in_decades": 0.5}, {"celsius": 250, "log10_per_second": {"r²SCAN+rVV10": 8.3, "rev-vdW-DF2": 8.6, "RPBE": 8.9}, "spread_in_decades": 0.3}, {"celsius": 600, "log10_per_second": {"r²SCAN+rVV10": 10.2, "rev-vdW-DF2": 10.4, "RPBE": 10.6}, "spread_in_decades": 0.2}]}]}, "notes": ["In the surface after the step the other adsorbed O atoms are in the lowest arrangement that was relaxed for this record, so the energies to the gas include their rearranging.", "In rev-vdW-DF2 the atoms' moments differ much from r²SCAN+rVV10's in the surface before the step, the saddle, the path's end and the surface after the step.", "In RPBE the atoms' moments differ much from r²SCAN+rVV10's in the surface before the step, the saddle, the path's end and the surface after the step."], "states": {"about": "All of these are r²SCAN+rVV10's, unless a key names another method. An atom's number is its place in the cell, and a bonded neighbour is any atom within about 1.3 times the sum of the covalent radii, which at a saddle can be a mere contact. Energies count from the surface before the step, with any arriving gas far away. An imaginary wavenumber is from DFT's curvature along a direction that the optimiser's model gave, so its size is a lower limit. Atoms' moments are Hirshfeld's. Where a molecule has no bound empty level, its LUMO is a state of its box. A d band's centre is taken from 10 eV below the Fermi level to 5 eV above. The dipole is the whole cell's, and is positive where its positive end is on top.", "in_order": [{"state": "the surface before the step", "is": "a minimum", "energy_eV": 0.0, "lengths_Å": {"Ru65–O71": 4.32}, "bonded_neighbours_Å": {"Ru65": "O66 2.01, O67 2.04, O68 2.13, Ru62 2.51, Ru49 2.52, Ru63 2.54, Ru55 2.58", "O71": "Ru58 2.01, Ru53 2.02, Ru60 2.03"}, "bader_charges_e": {"Ru65": 0.82, "O71": -0.87}, "moments_muB": {"cell": 0.33, "Ru65": 0.19, "O71": 0.01}, "work_function_eV": 5.67, "d_band_centres_from_the_fermi_level_eV": {"Ru65": -1.59}, "cell's_moment_by_method_muB": {"r²SCAN+rVV10": 0.3, "rev-vdW-DF2": 0.0, "RPBE": 0.0}, "dipole_e_Å": -0.41}, {"state": "the path's start", "is": "a minimum", "energy_eV": 0.15, "lengths_Å": {"Ru65–O71": 3.61}, "other_bonds_since_the_reactants": "Ru50–O71, Ru60–O70, Ru61–O71 and Ru63–O71 formed, and Ru50–O70, Ru53–O71, Ru58–O71 and Ru60–O71 parted"}, {"state": "the saddle", "is": "a saddle", "energy_eV": 0.61, "lengths_Å": {"Ru65–O71": 2.99}, "imaginary_wavenumber_per_cm": 167, "bonded_neighbours_Å": {"Ru65": "O66 2.00, O67 2.07, O68 2.07, Ru62 2.49, Ru49 2.53, Ru63 2.59, Ru55 2.62", "O71": "Ru61 1.91, Ru63 1.94"}, "bader_charges_e": {"Ru65": 0.92, "O71": -0.84}, "moments_muB": {"cell": 0.87, "Ru65": 0.54, "O71": -0.01}, "work_function_eV": 5.82, "dipole_e_Å": -0.48, "other_bonds_since_the_reactants": "Ru60–O70, Ru61–O71 and Ru63–O71 formed, and Ru50–O70, Ru53–O71, Ru58–O71 and Ru60–O71 parted"}, {"state": "the path's end", "is": "a minimum", "energy_eV": 0.11, "lengths_Å": {"Ru65–O71": 2.07}, "bonded_neighbours_Å": {"Ru65": "O66 2.05, O67 2.05, O71 2.07, O68 2.10, Ru63 2.51, Ru62 2.52, Ru55 2.57, Ru49 2.58", "O71": "Ru63 2.04, Ru61 2.05, Ru65 2.07"}, "bader_charges_e": {"Ru65": 1.05, "O71": -0.89}, "moments_muB": {"cell": 0.09, "Ru65": 0.04, "O71": 0.0}, "work_function_eV": 5.9, "dipole_e_Å": -0.52, "other_bonds_since_the_reactants": "Ru60–O70, Ru61–O71 and Ru63–O71 formed, and Ru50–O70, Ru53–O71, Ru58–O71 and Ru60–O71 parted"}, {"state": "the surface after the step", "is": "a minimum", "moments_muB": {"cell": 0.34}, "work_function_eV": 5.26, "cell's_moment_by_method_muB": {"r²SCAN+rVV10": 0.3, "rev-vdW-DF2": 0.0, "RPBE": 0.0}, "dipole_e_Å": -0.19}, {"state": "the leaving gas", "is": "a molecule of RuO₄", "lengths_Å": {"Ru65–O71": 1.68}, "bonded_neighbours_Å": {"Ru65": "O71 1.68, O67 1.68, O68 1.68, O66 1.68", "O71": "Ru65 1.68"}, "bader_charges_e": {"Ru65": 2.42, "O71": -0.61}, "homo_lumo_gap_eV": {"r²SCAN+rVV10": 3.5}}]}, "structures": {"about": "Positions in Å of the reacting groups and the atoms that hold them, with the vacuum along +z. The minima and saddles are r²SCAN+rVV10's. The slab is periodic in its plane, so two bonded atoms may be printed a cell apart.", "the path's start": "Ru49 4.02 5.28 12.93; Ru50 1.33 9.56 13.00; Ru55 1.35 5.36 13.00; Ru57 5.27 7.39 13.87; Ru60 0.08 3.23 13.82; Ru61 -0.14 7.47 13.79; Ru62 2.62 3.17 13.78; Ru63 2.75 7.43 13.79; Ru64 5.45 3.23 13.86; Ru65 2.80 5.22 15.15; O66 3.90 6.87 15.35; O67 1.47 3.65 15.33; O68 4.13 3.60 15.20; O71 1.34 8.50 14.71", "the saddle": "Ru49 4.01 5.30 12.93; Ru50 1.32 9.60 12.98; Ru55 1.37 5.34 12.99; Ru57 5.27 7.40 13.86; Ru60 0.09 3.23 13.81; Ru61 -0.13 7.44 13.82; Ru62 2.62 3.15 13.78; Ru63 2.74 7.42 13.82; Ru64 5.46 3.22 13.83; Ru65 2.82 5.20 15.16; O66 3.95 6.84 15.34; O67 1.47 3.65 15.33; O68 4.13 3.60 15.18; O71 1.29 7.76 15.06", "the path's end": "Ru49 4.01 5.30 12.93; Ru50 1.33 9.61 12.98; Ru55 1.38 5.33 12.93; Ru57 5.28 7.39 13.85; Ru60 0.06 3.23 13.80; Ru61 -0.07 7.37 13.80; Ru62 2.61 3.17 13.80; Ru63 2.72 7.44 13.82; Ru64 5.44 3.23 13.84; Ru65 2.68 5.31 15.14; O66 3.94 6.92 15.32; O67 1.41 3.71 15.32; O68 4.07 3.73 15.15; O71 1.34 6.89 15.22"}, "notes_on_the_results": {"doubts": ["In r²SCAN+rVV10 this slab is slightly lower with weak magnetic moments, which are probably an artefact of the functional.", "The program warned of the electronic state or energy of the path's start (unconfirmed state).", "The program warned of the electronic state or energy of the saddle (unconfirmed state).", "The program warned of the electronic state or energy of the surface after the step (unconfirmed state)."]}, "run_times": ["search for an adatom's site with the learned potential PET-MAD and D3(BJ), 2 runs (72 atoms): 516 to 732 s each on 16 vCPUs (AMD EPYC).", "r²SCAN+rVV10 relaxation, with the learned potential PET-MAD choosing the steps, 16 runs (67 to 72 atoms): 252 to 2,405 s each on 16 vCPUs (AMD EPYC, AMD EPYC 9755, Intel Xeon, Intel Xeon 6975P-C, Intel Xeon Platinum 8488C).", "r²SCAN+rVV10 single point, with a search for lower electronic states, 21 runs (67 to 72 atoms): 1,445 to 6,013 s each on 16 vCPUs (AMD EPYC, AMD EPYC 9755, Intel Xeon, Intel Xeon 6975P-C, Intel Xeon Platinum 8488C).", "r²SCAN+rVV10 relaxations of a molecule in the DFT code, from several shapes and spins (5 atoms): 162 s on 8 vCPUs (AMD EPYC).", "starts for a second search with the learned potential PET-MAD and D3(BJ), 2 runs (72 atoms): 226 to 234 s each on 8 vCPUs (Intel Xeon).", "searches for saddles and their ends with a learned potential, and not DFT, 7 runs (72 atoms): 19 to 98 s each on one shared H100.", "single points on a second search's paths with the learned potential PET-MAD and D3(BJ), 2 runs (72 atoms): 41 to 65 s each on 4 vCPUs (AMD EPYC, Intel Xeon).", "search for the step's paths with the learned potential PET-MAD and D3(BJ), 2 runs (72 atoms): 1,236 to 3,569 s each on 16 vCPUs (AMD EPYC).", "r²SCAN+rVV10 search for saddles and their ends in the DFT code, with the learned potential PET-MAD choosing the steps, 2 runs (72 atoms): 4,587 to 28,554 s each on 16 vCPUs (Intel Xeon 6975P-C).", "relaxations with the learned potential PET-MAD and D3(BJ) (67 atoms): 240 s on 8 vCPUs (AMD EPYC).", "r²SCAN+rVV10 relaxation of a molecule in the DFT code, with the learned potential PET-MAD choosing the steps, 2 runs (5 atoms): 33 to 35 s each on 8 vCPUs (AMD EPYC, AMD EPYC 9755).", "r²SCAN+rVV10 single point of a molecule in the DFT code, with a search for lower electronic states, 2 runs (5 atoms): 46 to 55 s each on 8 vCPUs (AMD EPYC, AMD EPYC 9755).", "rev-vdW-DF2 single point of a molecule in the DFT code, with a search for lower electronic states (5 atoms): 22 s on 8 vCPUs (AMD EPYC).", "RPBE single point of a molecule in the DFT code, with a search for lower electronic states (5 atoms): 13 s on 8 vCPUs (AMD EPYC).", "rev-vdW-DF2 single point, with a search for lower electronic states, 2 runs (72 atoms): 640 to 686 s each on 16 vCPUs (AMD EPYC 9755, Intel Xeon Platinum 8488C).", "RPBE single point, with a search for lower electronic states, 2 runs (72 atoms): 535 to 619 s each on 16 vCPUs (AMD EPYC 9755).", "rev-vdW-DF2 single points on 3 structures in the DFT code, with a search for lower electronic states, 2 runs (72 atoms): 1,143 to 1,276 s each on 16 vCPUs (Intel Xeon 6975P-C).", "RPBE single points on 3 structures in the DFT code, with a search for lower electronic states, 2 runs (72 atoms): 1,431 to 1,679 s each on 16 vCPUs (AMD EPYC 9755, Intel Xeon 6975P-C).", "r²SCAN+rVV10 force constants by finite differences in the DFT code, 8 runs (67 to 72 atoms): 3,773 to 12,162 s each on 16 vCPUs (AMD EPYC 9755, Intel Xeon 6975P-C, Intel Xeon Platinum 8488C).", "r²SCAN+rVV10 force constants by finite differences in the DFT code (5 atoms): 135 s on 8 vCPUs (AMD EPYC).", "search for paths from an adatom's other sides with the learned potential PET-MAD and D3(BJ) (72 atoms): 1,121 s on 16 vCPUs (Intel Xeon).", "relaxations with a learned potential, and not DFT (72 atoms): 1 s on one shared H100.", "r²SCAN+rVV10 rough relaxation of a proposed saddle across its mode in the DFT code, with the learned potential PET-MAD choosing the steps, 6 runs (72 atoms): 1,006 to 1,858 s each on 16 vCPUs (AMD EPYC 9755).", "r²SCAN+rVV10 rough relaxation of a proposed minimum in the DFT code, with the learned potential PET-MAD choosing the steps, 5 runs (72 atoms): 1,172 to 2,134 s each on 16 vCPUs (AMD EPYC 9755)."]}